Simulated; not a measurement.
{"formula": "C8H20N14Ni", "space_group": "P-1", "property": "band gap and magnetic moments under pressure", "method": {"name": "r²SCAN+rVV10, from cells of slightly less and more volume with the shape and atoms relaxed, at 0 K", "program": "dft", "known_error": "In our tests of r²SCAN on nine mostly stiff crystals without moments, the gap's dE/d ln V was on average 1.0 eV from the measured one and its dE/dP 7 meV per GPa, though a soft crystal's error per GPa can be many times that, and those tests say nothing of a magnet's slopes."}, "notes": ["Its molecules, chains or layers are only weakly bound to one another, so the modulus, and any slope per GPa, is rough.", "The remaining notes are on the crystal's structure and ground state.", "Without a U, the gap in r²SCAN+rVV10 of a compound with moments on an open d shell can be several times too narrow.", "r²SCAN+rVV10 can choose the wrong magnetic order, or give one to a crystal that really has none."], "caution": "The crystal's structure or ground state is in some doubt; see the notes after the results.", "values": {"gap_slope_with_pressure_meV_per_GPa": -89.4, "gap_slope_with_log_volume_eV": 1.63, "least_direct_gap_slope_with_log_volume_eV": 1.38, "log_moment_slope_with_log_volume": 0.0, "hydrostatic_bulk_modulus_GPa": 18.2}, "structure": {"cell": {"a": 6.69, "b": 8.062, "c": 8.139, "alpha": 114.18, "beta": 113.6, "gamma": 97.9}, "sites": [["Ni", "1a", 0, 0, 0], ["C", "2i", 0.0583, 0.2373, 0.4855], ["C", "2i", 0.1917, 0.8943, 0.6857], ["C", "2i", 0.1784, 0.3663, 0.4339], ["C", "2i", 0.3478, 0.6306, 0.0959], ["N", "2i", 0.1694, 0.7845, 0.2272], ["N", "2i", 0.1802, 0.8309, 0.0902], ["N", "2i", 0.2003, 0.0525, 0.8673], ["N", "2i", 0.2505, 0.2582, 0.2847], ["N", "2i", 0.2734, 0.6578, 0.2328], ["N", "2i", 0.2921, 0.7374, 0.006], ["N", "2i", 0.4617, 0.5013, 0.06], ["H", "2i", 0.0561, 0.3303, 0.6266], ["H", "2i", 0.0599, 0.4279, 0.3626], ["H", "2i", 0.1328, 0.1423, 0.8216], ["H", "2i", 0.1608, 0.1495, 0.5224], ["H", "2i", 0.2808, 0.9542, 0.6239], ["H", "2i", 0.2843, 0.8088, 0.7386], ["H", "2i", 0.3117, 0.3507, 0.2456], ["H", "2i", 0.3297, 0.4872, 0.5786], ["H", "2i", 0.3717, 0.1349, 0.9773], ["H", "2i", 0.3886, 0.2261, 0.3602]], "relaxed_in": "r²SCAN+rVV10", "starting_structure": "a measured one from the Crystallography Open Database"}, "ground_state": {"method": "r²SCAN+rVV10", "program": "dft", "energy_above_hull_meV_per_atom": 190, "band_gap_eV": 0.8, "magnetic_order": "ferromagnetic", "kind_of_order_is_decided_in_this_method": false}, "notes_on_the_results": {"notes": ["With 2% less and more volume (steps of 0.02 in ln V), and the shape and atoms relaxed, in the same magnetic order, the pressure changes by +0.40 and −0.33 GPa, which is a bulk modulus of 18.2 GPa. Each 1% of volume changes a by 0.10%, b by 0.19% and c by 0.26%, and the angles too.", "The r²SCAN+rVV10 gap changes by −33 meV when squeezed and by +33 meV when stretched, so dE/d ln V is 1.63 eV and dE/dP is −89.4 meV per GPa.", "The least direct gap changes by −27 meV when squeezed and by +28 meV when stretched, so its dE/d ln V is 1.38 eV and its dE/dP is −75.5 meV per GPa.", "The integral of the spin density's size, which is 0.05 μB per atom, changes by +0.01% when squeezed and by 0.00% when stretched, so d ln m/d ln V is 0.00. The net moment doesn't change.", "The remaining notes are on the crystal's structure and ground state.", "Its volume ends 7% smaller than in the measured structure from which it began. The calculation leaves out thermal and zero-point expansion.", "The magnetic order is undecided, since the lowest states are too close to rank with confidence.", "The gap depends on the order: in r²SCAN+rVV10 and on the same k-points, another state, with opposed spins and no net moment, has a gap that is 0.08 eV wider."]}, "run_times": {"this_property": ["r²SCAN+rVV10 relaxation in a fixed cell, 11 runs (43 atoms, 150 k-points, spin-polarised): from 30 s (1 step) to 2.5 min (10 steps) on 16 vCPUs (AMD EPYC), summing to 20 min.", "r²SCAN+rVV10 single point with band energies, 3 runs (43 atoms, 150 k-points, bands at 37 k-points, spin-polarised): 28 to 32 s each on 16 vCPUs (AMD EPYC), summing to 91 s.", "Together these used 5.8 vCPU-hours."]}}